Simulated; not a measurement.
{"material": "amorphous SiO₂/largely crystalline HfO₂ with an oxide layer of 50% Ge and 50% Rb, at 3.6×10¹⁴ cations/cm²", "family": "thinner and thicker dipole layers between amorphous silica and largely crystalline hafnia", "design": {"dopant": "Rb", "codopant": "Ge", "share": 50, "cations": 4}, "added_cations_1e14_per_cm2": {"Ge": 1.81, "Rb": 1.81}, "method": "Learned potentials made this structure. NEP89 quenched the two films, and PET-MAD relaxed them, and then, with every mass set to 25 u, melted the middle of the stack at 5000 K, held it at 3200 K for 4.5 ps, cooled it to 1400 K in 9 ps and then to 100 K, and relaxed it. r²SCAN at 500 eV (PAW, Γ point, dipole correction) then relaxed it for up to 12 steps, towards 0.12 eV/Å. Atoms tagged 0 stayed where the potentials put them, and those tagged 2 moved as one body. The undoped stacks' and crystalline oxides' values were calculated beforehand in the DFT code, with the same PAW files. A threshold shift is the vacuum step of a blank, which is the same stack with a layer of HfO₂, less this stack's. The blank's layer has as many cations as this one. What HSE06 adds to the blank is taken from a blank with eight. No cell was tested for whether bonds still join the silica to the hafnia.", "check_against_measurements": "At this dose the method failed its check. With La, Al and Y, mean shifts from the blank were 0.165 V off, where predicting no shift gives 0.166, though the three came out in the measured order. From the stack with no layer, which wasn't the check's zero, they were 0.05 V off. The measured values were interpolated or scaled from other doses, and the other elements and quantities are unchecked at this one. No measured shift was compared for Ge. No measured shift was compared for Rb.", "limits": "There is no silicon channel, gate metal or fixed charge, and the layer was put at the interface by hand. The potentials have no explicit long-range electrostatics. PET-MAD's energies favour large dipoles more than r²SCAN's do, so it probably exaggerates differences between layers. The slab's free faces can set its gap. The melt's height is fixed by an assumed volume for each oxide, which the added thickness mostly repeats.", "note": "This is one small glass. Its step scatters from glass to glass by 0.6 to 1.2 V, depending on the layer, so only the mean of many is a prediction. A state's shares are as the DFT code divides it among the atoms, and another division would give other shares.", "zero_of_the_shifts": "The blank only adds HfO₂ to HfO₂, which should shift nothing, yet its vacuum step lies 0.21 ± 0.05 V from that of the stack with no layer, for an unknown cause. So the zero of these shifts is unsure by about that much, and those from the blank were mostly more negative than the measured ones.", "threshold_shift_of_all_cells_V": {"mean": -0.811, "standard_error": 0.086, "cells": 125, "mean_from_the_stack_with_no_layer": -0.596}, "r2SCAN": {"vacuum_step_hafnia_less_silica_eV": -0.553, "slab_gap_eV": 3.294, "highest_filled_state_shares": {"O": 0.94, "Si": 0.0, "Hf": 0.06, "Rb": 0.0, "Ge": 0.0}, "lowest_empty_state_shares": {"O": 0.56, "Si": 0.07, "Hf": 0.04, "Rb": 0.01, "Ge": 0.32}, "threshold_shift_V": -0.957, "largest_force_left_eV_per_angstrom": 0.119, "dopants": {"Ge": {"effective_coordination_number": 3.98, "oxygen_bond_angstrom": 1.754, "share_of_its_oxygens_on_Si": 0.71, "share_of_its_oxygens_on_Hf": 0.29}, "Rb": {"effective_coordination_number": 7.5, "oxygen_bond_angstrom": 3.033, "share_of_its_oxygens_on_Si": 0.75, "share_of_its_oxygens_on_Hf": 0.56}}, "Si_O_Si_bridges": 42, "oxygens_on_one_Si": 12, "O_O_bonds": 0}, "structure_from_the_learned_potentials": {"cell_angstrom": [10.5, 10.5, 28.0], "elements": "O O O O O O Si O Si Si Si O O O O O Si Si Si O O O O O O Si Si Si O O O Si O O O O Si O O O O Si O O O O Si Si O O Si Si O O Si O O O O O Si Si Si Si O O O Si O O O Si O O Hf O O Hf O Hf O O O Hf O Hf O O O O Hf O Hf Hf Hf Hf O O O O O O Hf O O O Hf O Hf O O O O Hf O O Hf Hf O O O Hf O O Hf O Hf O O O Hf Hf O O O Hf Hf O O O O Hf O O Rb O Rb Ge Ge O O O O", "tags": "101110011011010001010010011000100001011110010000100011110011111001010101211122122221221112212111211211222111121122221212211221122111221221112221111111111", "positions_angstrom": [[7.717, 2.452, 10.035], [5.072, 6.774, 6.553], [4.811, 6.219, 10.617], [7.395, 4.94, 10.987], [2.352, 8.397, 14.142], [7.881, 7.636, 6.216], [1.552, 8.604, 6.558], [3.055, 8.381, 10.694], [4.173, 5.008, 9.774], [4.148, 9.952, 6.391], [6.288, 10.171, 15.668], [8.237, 7.489, 10.53], [2.979, 3.093, 6.46], [4.138, 1.58, 13.002], [3.766, 5.393, 8.283], [9.77, 1.144, 8.648], [4.413, 2.364, 6.692], [1.432, 8.254, 10.48], [8.202, 1.289, 9.051], [2.797, 4.498, 10.515], [1.189, 4.68, 8.042], [5.832, 3.13, 6.384], [1.987, 2.313, 11.673], [2.469, 7.542, 7.423], [9.342, 5.638, 5.495], [9.946, 4.757, 13.499], [3.061, 1.11, 11.877], [9.357, 4.074, 5.941], [6.7, 7.83, 8.407], [0.802, 9.751, 7.422], [1.113, 6.853, 9.745], [0.252, 5.694, 8.903], [4.373, 0.968, 5.843], [9.897, 6.681, 7.902], [2.63, 5.498, 5.96], [5.934, 8.739, 10.852], [3.447, 0.871, 8.845], [5.454, 4.025, 9.54], [0.806, 9.66, 9.883], [5.818, 2.895, 11.731], [9.249, 5.945, 12.539], [7.42, 2.819, 6.664], [1.883, 1.278, 8.662], [3.525, 4.076, 12.911], [0.444, 3.66, 5.853], [4.423, 2.023, 8.28], [1.805, 4.212, 6.585], [0.62, 0.262, 8.661], [6.951, 0.977, 14.958], [3.784, 10.035, 7.983], [9.432, 7.019, 6.362], [6.34, 7.835, 6.83], [8.588, 3.578, 16.571], [9.727, 5.16, 10.022], [7.19, 8.588, 9.786], [0.858, 4.424, 12.621], [8.34, 2.939, 5.255], [7.462, 1.465, 7.597], [0.77, 8.253, 11.985], [3.726, 0.718, 10.444], [4.831, 3.081, 13.007], [8.663, 5.934, 11.014], [2.228, 3.902, 11.937], [3.541, 6.37, 7.008], [8.438, 3.956, 7.339], [7.779, 10.158, 9.584], [2.795, 9.296, 5.686], [6.637, 3.589, 10.558], [5.598, 9.187, 6.266], [0.274, 9.682, 14.232], [0.24, 7.899, 5.819], [1.345, 9.232, 13.141], [7.978, 3.154, 20.726], [3.408, 2.721, 17.356], [3.701, 6.794, 18.15], [0.31, 3.51, 17.726], [7.977, 10.155, 20.727], [4.139, 1.4, 21.224], [10.243, 10.102, 16.898], [1.474, 6.649, 22.319], [8.021, 1.402, 22.684], [0.006, 6.651, 20.925], [0.005, 3.151, 20.927], [8.638, 3.105, 18.496], [2.768, 4.9, 22.695], [1.474, 3.149, 22.319], [9.747, 8.653, 19.094], [2.22, 10.394, 12.477], [4.56, 1.205, 19.145], [8.021, 4.902, 22.682], [6.728, 3.149, 22.313], [3.962, 4.725, 19.074], [9.391, 4.9, 21.211], [2.121, 3.579, 18.584], [5.348, 3.056, 18.33], [7.322, 2.938, 15.115], [0.328, 1.4, 22.74], [8.464, 6.497, 17.157], [7.012, 1.589, 18.633], [5.582, 1.399, 22.745], [5.975, 3.028, 16.568], [7.212, 8.551, 18.522], [1.474, 10.149, 22.32], [0.327, 4.901, 22.741], [2.728, 6.653, 20.738], [6.831, 4.328, 18.799], [10.341, 5.42, 16.99], [9.253, 5.002, 19.07], [3.256, 0.578, 17.582], [0.004, 10.149, 20.928], [4.593, 7.394, 13.078], [1.748, 1.412, 18.679], [5.252, 10.15, 20.932], [6.728, 6.648, 22.313], [2.768, 1.403, 22.696], [5.581, 8.398, 22.744], [7.221, 6.284, 18.688], [9.391, 1.4, 21.212], [2.578, 0.208, 15.79], [2.726, 3.154, 20.736], [7.979, 6.653, 20.726], [8.906, 8.499, 17.217], [2.049, 9.396, 17.951], [2.769, 8.402, 22.693], [4.14, 8.399, 21.222], [7.55, 9.187, 15.893], [1.368, 9.06, 16.013], [5.581, 4.899, 22.744], [8.02, 8.401, 22.681], [9.567, 1.363, 19.141], [0.427, 10.354, 18.806], [6.252, 10.269, 18.972], [0.327, 8.398, 22.741], [5.252, 3.149, 20.932], [0.175, 7.507, 16.563], [6.728, 10.148, 22.314], [9.392, 8.399, 21.211], [8.894, 3.538, 13.731], [1.821, 5.566, 17.792], [5.404, 10.406, 17.051], [5.252, 6.649, 20.93], [4.139, 4.899, 21.223], [2.726, 10.156, 20.737], [5.514, 6.383, 17.702], [8.226, 9.356, 13.066], [4.318, 8.428, 19.138], [0.745, 2.131, 15.087], [4.549, 7.749, 11.351], [4.072, 8.169, 14.589], [5.238, 9.46, 14.614], [5.778, 3.667, 14.118], [3.498, 7.661, 16.183], [10.45, 5.2, 14.986]]}, "structure_after_r2SCAN": {"cell_angstrom": [10.5, 10.5, 28.0], "elements": "O O O O O O Si O Si Si Si O O O O O Si Si Si O O O O O O Si Si Si O O O Si O O O O Si O O O O Si O O O O Si Si O O Si Si O O Si O O O O O Si Si Si Si O O O Si O O O Si O O Hf O O Hf O Hf O O O Hf O Hf O O O O Hf O Hf Hf Hf Hf O O O O O O Hf O O O Hf O Hf O O O O Hf O O Hf Hf O O O Hf O O Hf O Hf O O O Hf Hf O O O Hf Hf O O O O Hf O O Rb O Rb Ge Ge O O O O", "tags": "101110011011010001010010011000100001011110010000100011110011111001010101211122122221221112212111211211222111121122221212211221122111221221112221111111111", "positions_angstrom": [[7.77, 2.468, 10.033], [5.072, 6.774, 6.553], [5.031, 6.293, 10.481], [7.467, 4.919, 11.093], [2.77, 8.562, 14.006], [7.881, 7.636, 6.216], [1.552, 8.604, 6.558], [3.14, 8.34, 10.633], [4.368, 5.049, 9.712], [4.148, 9.952, 6.391], [6.728, 10.222, 15.522], [8.259, 7.479, 10.494], [2.979, 3.093, 6.46], [4.273, 1.567, 12.956], [3.766, 5.393, 8.283], [9.77, 1.144, 8.648], [4.413, 2.364, 6.692], [1.505, 8.24, 10.467], [8.202, 1.289, 9.051], [3.067, 4.551, 10.556], [1.189, 4.68, 8.042], [5.832, 3.13, 6.384], [2.13, 2.416, 11.655], [2.469, 7.542, 7.423], [9.342, 5.638, 5.495], [10.197, 4.918, 13.446], [3.155, 1.172, 11.847], [9.357, 4.074, 5.941], [6.7, 7.83, 8.407], [0.802, 9.751, 7.422], [1.118, 6.845, 9.745], [0.252, 5.694, 8.903], [4.373, 0.968, 5.843], [9.897, 6.681, 7.902], [2.63, 5.498, 5.96], [5.986, 8.826, 10.806], [3.447, 0.871, 8.845], [5.689, 4.155, 9.332], [0.844, 9.635, 9.869], [5.661, 2.99, 11.487], [9.395, 6.063, 12.49], [7.42, 2.819, 6.664], [1.883, 1.278, 8.662], [3.658, 4.074, 13.012], [0.444, 3.66, 5.853], [4.423, 2.023, 8.28], [1.805, 4.212, 6.585], [0.62, 0.262, 8.661], [7.282, 1.033, 14.753], [3.784, 10.035, 7.983], [9.432, 7.019, 6.362], [6.34, 7.835, 6.83], [9.041, 3.276, 16.401], [9.721, 5.137, 9.994], [7.229, 8.603, 9.762], [1.065, 4.615, 12.523], [8.34, 2.939, 5.255], [7.462, 1.465, 7.597], [0.946, 8.233, 12.01], [3.78, 0.718, 10.417], [4.962, 3.073, 12.947], [8.71, 5.942, 11.014], [2.429, 3.986, 11.951], [3.541, 6.37, 7.008], [8.438, 3.956, 7.339], [7.823, 10.161, 9.541], [2.795, 9.296, 5.686], [6.705, 3.64, 10.486], [5.598, 9.187, 6.266], [0.566, 9.635, 14.273], [0.24, 7.899, 5.819], [1.57, 9.249, 13.11], [8.552, 3.33, 20.575], [3.927, 2.913, 17.217], [4.236, 6.959, 18.07], [0.865, 3.702, 17.505], [8.552, 10.332, 20.575], [4.713, 1.577, 21.072], [10.785, 10.272, 16.814], [2.048, 6.826, 22.167], [8.596, 1.579, 22.532], [0.58, 6.828, 20.773], [0.579, 3.328, 20.775], [9.175, 3.213, 18.33], [3.343, 5.076, 22.543], [2.048, 3.326, 22.168], [10.309, 8.81, 18.964], [2.226, 10.488, 12.36], [5.075, 1.373, 18.987], [8.595, 5.078, 22.53], [7.303, 3.325, 22.162], [4.531, 4.897, 18.929], [9.966, 5.077, 21.06], [2.638, 3.744, 18.444], [5.881, 3.246, 18.2], [7.67, 2.964, 14.95], [0.902, 1.576, 22.588], [8.986, 6.683, 17.021], [7.512, 1.747, 18.483], [6.156, 1.575, 22.593], [6.397, 3.291, 16.403], [7.762, 8.722, 18.404], [2.049, 10.325, 22.168], [0.901, 5.077, 22.589], [3.302, 6.83, 20.586], [7.402, 4.5, 18.615], [10.901, 5.655, 16.947], [9.834, 5.166, 18.871], [3.775, 0.806, 17.4], [0.578, 10.326, 20.776], [4.862, 7.354, 12.982], [2.276, 1.606, 18.538], [5.826, 10.326, 20.78], [7.302, 6.825, 22.161], [3.343, 1.58, 22.544], [6.155, 8.575, 22.593], [7.745, 6.466, 18.546], [9.966, 1.577, 21.06], [3.039, 0.392, 15.635], [3.301, 3.331, 20.584], [8.553, 6.83, 20.575], [9.448, 8.683, 17.111], [2.624, 9.588, 17.839], [3.343, 8.578, 22.542], [4.715, 8.576, 21.07], [8.042, 9.333, 15.8], [1.906, 9.212, 15.937], [6.155, 5.076, 22.593], [8.595, 8.578, 22.529], [10.128, 1.525, 18.999], [1.001, 10.523, 18.697], [6.753, 10.416, 18.819], [0.901, 8.575, 22.59], [5.826, 3.326, 20.78], [0.736, 7.672, 16.522], [7.303, 10.325, 22.162], [9.966, 8.576, 21.059], [9.188, 3.668, 13.622], [2.368, 5.758, 17.729], [5.863, 10.528, 16.892], [5.827, 6.825, 20.778], [4.713, 5.076, 21.071], [3.301, 10.332, 20.586], [6.041, 6.589, 17.552], [8.574, 8.94, 13.072], [4.906, 8.62, 18.994], [0.912, 2.17, 15.049], [4.665, 7.765, 11.281], [4.465, 8.216, 14.473], [5.741, 9.396, 14.485], [6.091, 3.599, 13.89], [3.892, 7.791, 16.078], [10.721, 5.393, 14.905]]}, "run_times": ["melt and quench of 2 cells with the learned potential PET-MAD, 64 runs (153 atoms): 1,929 to 5,661 s each on 4 vCPUs (AMD EPYC, Intel Xeon).", "r²SCAN relaxation, 128 runs (153 atoms): 96 to 841 s each on 16 vCPUs (AMD EPYC, Intel Xeon).", "HSE06 single point, 4 runs (153 atoms): 446 to 728 s each on 16 vCPUs (AMD EPYC, Intel Xeon)."]}